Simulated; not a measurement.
{"material": "amorphous Sb₃₄Te₆₆", "family": "selector and phase-change alloys", "design": {"base": "Te", "second": "Sb", "second_percent": 34, "third": null, "third_percent": 0, "fourth": null, "fourth_percent": 0}, "nominal_atomic_percent": {"Sb": 34.0, "Te": 66.0}, "method": "One cell of this glass, which learned potentials quenched from the melt and DFT then relaxed. One cell's values scatter about the glass's. The melts were cooled under a load, which was chosen to bring six trial glasses near their measured densities. So fast a quench leaves more disorder than a real glass has, and the composition may really crystallise or unmix. VASP then calculated the cells in r²SCAN+rVV10 at one k-point, without spin. A cell counts as relaxed if no force is over 0.15 eV/Å. A learned potential proposes how the ions follow a strain or a field, and directions in which it slides are pinned. That can leave one cell's modulus a fifth too high. The moduli are Voigt's averages, an upper bound. Neighbours are counted within 0.4 Å of the sum of their covalent radii but not across four-membered rings, and their means are over the atoms. The mean bond length averages each kind of bond's median. The formation energy is from the elements' crystals and molecules, whose runs had their own cutoff and k-meshes, with no correction. The electrons' responses are plain r²SCAN's. The spectrum is of independent electrons on a finer mesh, with the empty bands raised by HSE06's shift. Tauc's line is fitted where α is 100,000 to 400,000 per cm. The index is at 1550 nm, from that spectrum alone. The index leaves out the defects' absorption, below the Tauc gap or under 0.25 eV in r²SCAN. A nearly gapless cell's index can be a fifth from the others'.", "check_against_measurements": {"summary": "Against measurements on chalcogenide films and glasses, this method's mean error, and its root-mean-square error in a change, were: density 3% low and 4% (32 cases, and 1 with no value); Young's modulus 14% low and 20% (32 cases); index 7% high and 11% (18 cases); dielectric constant κ 4% high and 24% (8 cases, and 2 with no value); Tauc gap 22% low and 29% (27 cases). Over amorphous materials of all sorts, they were 1% high and 2% for 50 bond lengths, and 1% high and 13% for 53 coordination numbers. Between like materials the Tauc gap did no better than predicting no change. There were too few cases to judge dielectric constant κ. No formation energy or thermal conductivity was compared.", "properties": {"density": {"bar": "met", "least_change_taken_as_resolved": "10%"}, "Young's modulus": {"bar": "missed, with an error in a change of 20%, against a bar of 13% and 44% for predicting no change", "least_change_taken_as_resolved": "22%"}, "refractive index": {"bar": "missed, with an error in a change of 11%, against a bar of 3.5% and 22% for predicting no change", "least_change_taken_as_resolved": "13%"}, "mean bond length": {"bar": "missed, with an error in a change of 2.7% among films, against a bar of 2% and 22% for predicting no change", "least_change_taken_as_resolved": "4%"}, "mean coordination number": {"bar": "missed, with an error in a change of 13% (15% among films), against a bar of 10% and 69% for predicting no change", "least_change_taken_as_resolved": "17%"}}, "failed": {"Tauc gap, between like materials": "an error in a change of 29%, against a bar of 9% and 24% for predicting no change"}}, "atoms_in_the_cell": {"Sb": 34, "Te": 66}, "density_g_per_cm3": 5.903, "youngs_modulus_gpa": 22.685, "mean_coordination": 2.64, "mean_bond_length_angstrom": 2.907, "formation_energy_ev_per_atom": 0.015, "refractive_index": 5.373, "tauc_gap_ev": 0.614, "bulk_modulus_gpa": 20.139, "shear_modulus_gpa": 8.643, "hse06_gap_between_levels_at_gamma_ev": 0.635, "failures": ["It gave no response to a field. The electrons didn't reach self-consistency."], "structure_from_the_learned_potential": {"cubic_cell_side_angstrom": 15.02, "positions_angstrom": {"Sb": [[12.124, 10.493, 9.155], [2.868, 10.869, 2.13], [11.216, 0.52, 8.669], [8.896, 9.46, 11.009], [14.308, 12.082, 4.897], [8.781, 0.46, 4.542], [0.706, 9.929, 8.231], [12.384, 12.322, 1.823], [8.654, 12.561, 8.709], [5.014, 10.748, 0.176], [3.552, 11.986, 6.108], [9.615, 6.42, 5.866], [12.5, 7.75, 12.64], [2.289, 1.083, 13.273], [11.222, 3.74, 11.878], [8.602, 10.899, 0.608], [4.12, 4.738, 9.056], [5.868, 2.424, 14.458], [13.209, 2.003, 0.783], [7.231, 2.651, 5.866], [11.43, 8.088, 1.727], [14.481, 13.355, 11.792], [9.541, 14.956, 0.658], [4.951, 9.723, 9.458], [1.998, 4.628, 0.525], [3.707, 7.679, 5.988], [3.735, 0.813, 7.105], [8.295, 5.971, 13.123], [14.721, 2.262, 10.364], [13.838, 7.968, 4.891], [0.613, 2.932, 4.251], [8.988, 3.766, 1.326], [0.438, 5.757, 7.696], [8.805, 3.34, 10.229]], "Te": [[3.706, 11.422, 12.661], [1.641, 14.292, 5.733], [7.974, 4.852, 4.14], [8.534, 7.737, 2.034], [5.686, 0.321, 10.561], [4.875, 7.529, 3.252], [5.951, 2.469, 8.646], [5.821, 13.707, 7.231], [14.647, 8.423, 1.67], [14.446, 6.275, 11.218], [3.813, 4.826, 2.782], [9.57, 12.729, 2.718], [2.074, 9.183, 13.158], [0.756, 13.667, 14.274], [8.375, 13.01, 13.77], [5.127, 14.633, 13.498], [9.557, 10.08, 7.711], [14.661, 10.554, 11.16], [5.673, 9.814, 6.738], [10.558, 7.089, 10.665], [0.06, 6.952, 14.396], [12.28, 1.13, 11.549], [12.741, 14.535, 4.27], [13.224, 7.908, 7.624], [7.092, 1.791, 2.122], [13.935, 1.055, 7.657], [3.498, 8.185, 0.381], [12.805, 4.641, 9.602], [3.231, 2.02, 0.855], [7.645, 8.724, 13.451], [10.204, 3.139, 7.764], [11.852, 5.875, 4.179], [10.907, 12.717, 10.495], [9.049, 2.347, 13.794], [2.437, 7.456, 8.936], [5.545, 10.446, 3.278], [1.487, 9.861, 5.348], [6.684, 11.672, 10.697], [8.771, 8.802, 4.561], [5.611, 13.613, 1.1], [11.008, 1.998, 2.69], [6.027, 6.213, 11.243], [4.734, 1.835, 4.704], [5.491, 5.555, 6.758], [11.31, 10.369, 14.882], [0.148, 3.012, 13.352], [13.885, 12.324, 7.733], [8.582, 0.486, 10.654], [1.331, 5.881, 5.032], [1.891, 3.151, 8.076], [6.493, 5.323, 0.214], [2.872, 11.824, 8.878], [6.895, 13.351, 4.701], [3.225, 13.714, 2.542], [7.376, 7.72, 9.316], [4.154, 3.127, 12.048], [10.534, 13.956, 6.297], [14.383, 4.409, 2.21], [12.088, 10.303, 4.413], [1.407, 14.839, 10.349], [0.029, 11.073, 0.582], [12.169, 14.257, 14.698], [13.313, 3.206, 5.954], [3.411, 5.573, 13.124], [14.928, 0.503, 2.497], [11.301, 6.063, 14.707]]}}, "structure_relaxed_by_dft": {"cubic_cell_side_angstrom": 15.232, "positions_angstrom": {"Sb": [[12.153, 10.775, 9.166], [3.322, 11.02, 2.134], [11.266, 0.546, 8.843], [8.999, 9.467, 10.996], [14.542, 12.329, 5.088], [8.944, 0.547, 4.352], [0.723, 10.156, 8.326], [12.659, 12.636, 1.838], [8.684, 12.859, 8.777], [4.994, 10.72, 14.909], [3.675, 12.212, 6.027], [9.992, 6.264, 5.937], [12.477, 7.843, 12.614], [1.944, 0.962, 13.672], [11.44, 3.614, 12.238], [9.035, 11.08, 0.553], [3.896, 4.865, 9.466], [5.588, 2.471, 14.654], [13.476, 2.178, 0.924], [7.569, 2.509, 6.028], [11.908, 8.101, 1.416], [14.378, 13.394, 12.254], [9.646, 0.016, 0.725], [5.043, 9.903, 9.434], [2.227, 5.013, 0.795], [3.746, 7.775, 6.181], [3.779, 0.86, 7.316], [8.095, 6.086, 13.185], [14.875, 2.176, 10.351], [14.168, 8.08, 4.805], [0.533, 3.073, 4.53], [8.877, 3.89, 1.492], [0.334, 5.969, 7.928], [9.011, 3.502, 10.6]], "Te": [[3.256, 11.557, 12.861], [1.866, 14.641, 5.739], [7.946, 4.862, 4.478], [9.134, 7.867, 2.072], [6.164, 0.362, 9.989], [4.829, 7.634, 3.492], [5.971, 2.884, 8.828], [6.233, 13.655, 6.754], [0.784, 8.289, 2.111], [14.592, 6.216, 11.684], [4.21, 4.98, 2.911], [9.968, 12.705, 2.782], [1.605, 9.291, 13.478], [0.592, 13.48, 14.689], [8.614, 13.247, 13.975], [5.059, 15.008, 13.524], [9.666, 10.491, 7.654], [14.786, 10.755, 11.339], [5.735, 9.924, 6.699], [10.693, 7.123, 10.57], [14.866, 7.219, 15.054], [12.407, 1.035, 11.633], [12.952, 14.72, 4.284], [13.515, 8.009, 7.635], [6.909, 1.896, 1.995], [13.975, 1.15, 7.785], [3.657, 8.027, 14.905], [13.001, 4.679, 9.924], [3.135, 2.247, 0.995], [7.924, 8.875, 13.558], [10.451, 3.267, 8.16], [12.197, 5.78, 4.164], [10.966, 12.809, 10.728], [9.289, 2.371, 14.207], [2.284, 7.713, 9.183], [6.17, 10.683, 3.235], [1.449, 9.984, 5.493], [6.749, 11.859, 10.686], [9.193, 8.686, 4.697], [5.811, 13.603, 0.545], [10.893, 2.083, 2.985], [5.673, 6.532, 11.502], [4.991, 1.831, 4.947], [5.408, 5.612, 7.201], [11.734, 10.558, 14.996], [15.07, 2.921, 13.846], [14.001, 12.624, 7.886], [8.738, 0.691, 11.093], [1.325, 5.981, 5.292], [1.948, 2.989, 8.126], [6.588, 5.522, 0.248], [2.96, 12.094, 8.766], [6.906, 13.249, 4.064], [3.42, 13.824, 2.097], [7.311, 7.764, 9.439], [3.636, 2.782, 12.133], [10.607, 14.368, 6.198], [14.816, 4.557, 2.319], [12.46, 10.489, 4.474], [1.203, 14.902, 10.925], [0.414, 10.929, 0.926], [12.314, 14.711, 15.04], [13.364, 3.462, 6.078], [3.305, 5.442, 13.189], [15.196, 0.648, 2.628], [11.215, 6.18, 14.658]]}}, "run_times": ["melt and quench on a learned NEP in LAMMPS, and an anneal on PET-MAD-S 1.6, 6 runs (100 atoms): 975 to 1,348 s each on 4 vCPUs (AMD EPYC).", "r²SCAN+rVV10 relaxation in VASP, 6 runs (100 atoms): 691 to 2,427 s each on 16 vCPUs (AMD EPYC, Intel Xeon).", "r²SCAN response to a field in VASP, with no result, 3 runs: 6,711 to 9,526 s each on 16 vCPUs (AMD EPYC, Intel Xeon).", "r²SCAN+rVV10 elastic constants in VASP, 6 runs (100 atoms): 945 to 2,268 s each on 16 vCPUs (AMD EPYC, Intel Xeon).", "HSE06 levels in VASP, 4 runs (100 atoms): 218 to 296 s each on 16 vCPUs (AMD EPYC).", "r²SCAN optical spectrum in VASP, 4 runs (100 atoms): 473 to 1,050 s each on 16 vCPUs (AMD EPYC, Intel Xeon).", "r²SCAN response to a field in VASP (100 atoms): 4,289 s on 16 vCPUs (Intel Xeon)."]}